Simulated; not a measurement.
{"formula": "K4ZnAs2", "space_group": "R-3m", "property": "refractive index and optical absorption", "method": {"name": "r²SCAN+rVV10 by independent particles, moved to HSE06's gap, without excitons, local fields, phonons or spin–orbit coupling", "program": "dft", "known_error": "In our tests on 54 crystals with direct gaps over 1.2 eV, it missed the refractive index measured below the gap by 3% on average, while Abbe numbers were about a quarter too high, and absorption near the edge was often only half the measured."}, "notes": ["The onsets share the error of HSE06's gap. In our tests on 150 semiconductors to which it gave 1 to 4 eV, HSE06 missed the measured gap by 0.3 eV on average, and was up to about 1 eV too narrow in ionic ones.", "The remaining notes are on the crystal's structure and ground state.", "The gap in r²SCAN+rVV10 is typically 20 to 30% too narrow, by our tests."], "caution": "Some of these results are doubtful; see the notes after them.", "structure": {"cell": {"a": 5.69, "c": 26.706}, "sites": [["K", "6c", 0, 0, 0.2085], ["K", "6c", 0, 0, 0.3829], ["Zn", "3a", 0, 0, 0], ["As", "6c", 0, 0, 0.0854]], "relaxed_in": "r²SCAN+rVV10", "starting_structure": "a measured one from the Crystallography Open Database"}, "values": {"refractive_index_at_long_wavelengths": 2.27, "electronic_permittivity": 5.14, "refractive_index_at_589_nm": 2.72, "refractive_index_at_589_nm_by_polarisation": {"across c": 2.42, "along c": 3.23}, "birefringence_at_long_wavelengths": 0.514, "birefringence_at_589_nm": 0.803, "abbe_number": null, "onset_of_direct_absorption_at_1_per_μm_eV": 2.16, "onset_above_band_gap_eV": 0.73, "onset_of_direct_absorption_at_10_per_μm_eV": 2.72, "direct_absorption_at_589_nm_per_μm": 0.51, "efficiency_of_an_ideal_solar_cell_0.5_μm_thick_by_direct_absorption_percent": 14.7}, "ground_state": {"method": "r²SCAN+rVV10", "program": "dft", "energy_above_hull_meV_per_atom": 0, "magnetic_order": "none"}, "notes_on_the_results": {"notes": ["Every transition is moved up by 0.32 eV, which makes the least direct gap 1.49 eV, as in HSE06. The band gap in HSE06 is 1.43 eV, and without phonons nothing is absorbed between the two.", "The transition across r²SCAN+rVV10's least direct gap, at Γ, is forbidden or nearly so: its Kane energy 2|p|²/m is under 0.01 eV. The first transition at that point whose mean Kane energy is 1 eV or more lies 0.66 eV higher.", "Direct absorption that is under 1 per μm, but can still matter in a thick piece, begins at the least direct gap of 1.49 eV.", "Some polarisation reaches 1 per μm at 2.14 eV, and at 2.38 eV all of them do, a spread of 0.24 eV. By axis, it is first reached at 2.14 eV across c and 2.38 eV along c.", "Up to 8 eV, the mean ε₂, smoothed, has peaks of 8.7 at 3.2 eV, 5.7 at 4.8 eV and 4.6 at 5.9 eV.", "Light of 589 nm lies above the direct gap, so the index there is the real part of a complex one, which we haven't tested and which can change fast with the wavelength. The mean index rises by 0.5154 from 656 to 486 nm, for an Abbe number of 3.3, which doesn't count, since the crystal absorbs at or near those wavelengths.", "Sunlight (AM1.5G) offers 31.6 mA/cm² above the band gap of 1.43 eV, of which a film 500 nm thick on a mirror, with no reflection at its front, absorbs 14.3 by direct transitions. With only the radiative loss of a perfect absorber with that gap, a film's efficiency would be 14.7%."]}, "run_times": {"this_property": ["HSE06 single point with band energies (7 atoms, 64 k-points, bands at 2 k-points): 16 s on 16 vCPUs (AMD EPYC).", "r²SCAN+rVV10 single point with independent-particle optics, 2 runs (7 atoms, 108 k-points): 17 s (1 k-point for the optics, 13 empty bands) and 4.2 min (43 empty bands) on 4 vCPUs (AMD EPYC).", "Together these used 22 vCPU-minutes."]}}